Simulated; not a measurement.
{"formula": "Li3Ni3Sn2", "space_group": "R3m", "property": "electric field gradients and quadrupole couplings", "method": {"name": "r²SCAN", "program": "our DFT code", "known_error": "In our tests on 74 crystals, 83 quadrupole couplings of various elements lay typically 10% from the measured ones, and within 25% four times in five, though small ones can be far off."}, "notes": ["The gradients are for atoms at rest. Vzz is the tensor's principal value of largest size. A coupling is the size of eQVzz/h, for the isotope's tabulated quadrupole moment Q (Stone, IAEA, INDC(NDS)-0833, 2021). A site's number counts its element's sites in the structure's order.", "Spin–orbit coupling is left out, which can move the gradients at and beside Sn. In our tests it moved some heavy elements' by next to nothing, and Bi's in Bi₂Se₃ by over half."], "caution": "Some of these results are doubtful; see the notes after them.", "values": {"sites": {"Li1": {"Vzz_1e21_V_per_m2": 0.08, "asymmetry": 0.0, "Vzz_axis": "along c (along its bonds to Li and Ni)", "isotope": "7Li", "quadrupole_coupling_size_MHz": 0.077, "highest_NQR_line_MHz": 0.038}, "Li2": {"Vzz_1e21_V_per_m2": 0.02}, "Li3": {"Vzz_1e21_V_per_m2": -0.09, "asymmetry": 0.0, "Vzz_axis": "along c (towards a neighbouring Ni)", "isotope": "7Li", "quadrupole_coupling_size_MHz": 0.087, "highest_NQR_line_MHz": 0.043}, "Ni1": {"Vzz_1e21_V_per_m2": 2.23, "asymmetry": 0.0, "isotope": "61Ni", "quadrupole_coupling_size_MHz": 8.72, "highest_NQR_line_MHz": 4.36}, "Ni2": {"Vzz_1e21_V_per_m2": 1.13, "asymmetry": 0.0, "isotope": "61Ni", "quadrupole_coupling_size_MHz": 4.43, "highest_NQR_line_MHz": 2.22}, "Ni3": {"Vzz_1e21_V_per_m2": -2.13, "asymmetry": 0.0, "isotope": "61Ni", "quadrupole_coupling_size_MHz": 8.36, "highest_NQR_line_MHz": 4.18}, "Sn1": {"Vzz_1e21_V_per_m2": 4.19, "asymmetry": 0.0}, "Sn2": {"Vzz_1e21_V_per_m2": -2.01, "asymmetry": 0.0}}}, "structure": {"cell": {"a": 4.257, "c": 20.88}, "sites": [["Li", "3a", 0, 0, 0], ["Li", "3a", 0, 0, 0.1265], ["Li", "3a", 0, 0, 0.5008], ["Ni", "3a", 0, 0, 0.3743], ["Ni", "3a", 0, 0, 0.6242], ["Ni", "3a", 0, 0, 0.8777], ["Sn", "3a", 0, 0, 0.2532], ["Sn", "3a", 0, 0, 0.748]], "relaxed_in": "r²SCAN", "starting_structure": "a calculated one from the Alexandria database"}, "ground_state": {"method": "r²SCAN", "program": "our DFT code", "energy_above_hull_meV_per_atom": 15, "magnetic_order": "none"}, "notes_on_the_results": {"notes": ["The gradient at Ni1, Ni2 and Ni3 is less sure than the known error says. In our repeats of gradients over 0.3 × 10²¹ V/m² that passed our other checks, our DFT code's and VASP's sizes differed by over a quarter at 17 of 48 sites of Ni and 12 of 44 of Ir, against 4% of all others.", "At Ni1, Ni2, Ni3, Sn1 and Sn2, a coarser mesh of k-points may change the gradient by up to a quarter, or by 0.04 × 10²¹ V/m² where it is small.", "At Li2 the asymmetry comes out as 0.00, with Vzz along c (along its bonds to Li and Sn), and 7Li's coupling and highest NQR line as 0.016 and 0.008 MHz. Only Vzz is given as a value, and it shows only that the gradient is near zero, since in a metal so small a one may be mostly the k-mesh's noise."]}, "run_times": {"this_property": ["Our DFT code, r²SCAN single point with electric field gradients (8 atoms, 4,000 k-points): 44 s on 16 vCPUs (Intel Xeon).", "Our DFT code, r²SCAN single point with electric field gradients (8 atoms, 1,728 k-points): 66 s on 4 vCPUs (Intel Xeon).", "Together these used 16 vCPU-minutes."]}}